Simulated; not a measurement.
{"material": "amorphous Ti₅₈Hf₃₁Sr₁₁ oxide", "family": "amorphous high-κ oxides", "design": {"base": "Ti", "second": "Hf", "second_percent": 31, "third": "Sr", "third_percent": 11, "fourth": null, "fourth_percent": 0, "nitrogen": 0}, "nominal_atomic_percent": {"Hf": 10.73, "O": 65.4, "Sr": 3.81, "Ti": 20.07}, "method": "One cell of this glass, which learned potentials quenched from the melt and DFT then relaxed. One cell's values scatter about the glass's. Springs kept the hot anions from pairing. So fast a quench leaves more disorder than a real glass has, and the composition may really crystallise or unmix. VASP then calculated the cells in r²SCAN+rVV10 at one k-point, without spin. A cell counts as relaxed if no force is over 0.15 eV/Å. A learned potential proposes how the ions follow a strain or a field, and directions in which it slides are pinned. That can leave one cell's modulus a fifth too high. The moduli are Voigt's averages, an upper bound. Neighbours are counted within 1.32 times the cation's usual distance to its three nearest anions, and their means are over the cations. The mean bond length averages each kind of bond's median. The formation energy is from the elements' crystals and molecules, whose runs had their own cutoff and k-meshes, with no correction. The electrons' responses are plain r²SCAN's. The spectrum is of independent electrons on a finer mesh, with the empty bands raised by HSE06's shift. Tauc's line is fitted where α is 30,000 to 200,000 per cm, and no gap is given where it ends well below the cells' lowest transitions. The index is at 633 nm, from ε∞ in a finite field, with that spectrum's dispersion.", "check_against_measurements": {"summary": "Against measurements on dense films and bulk glasses of oxides and oxynitrides, this method's mean error, and its root-mean-square error in a change, were: density 1% low and 5% (45 cases); Young's modulus 18% low and 21% (29 cases); index 1% high and 3% (34 cases); dielectric constant κ 3% low and 37% (76 cases); Tauc gap 13% low and 23% (31 cases, and 1 with no value). Over amorphous materials of all sorts, they were 1% high and 2% for 50 bond lengths, and 1% high and 13% for 53 coordination numbers. No formation energy or thermal conductivity was compared.", "properties": {"density": {"bar": "met", "least_change_taken_as_resolved": "12%"}, "Young's modulus": {"bar": "missed, with an error in a change of 21% (23% among films), against a bar of 11% and 64% for predicting no change", "least_change_taken_as_resolved": "26%"}, "refractive index": {"bar": "missed, with an error in a change of 4.1% among films, against a bar of 3.5% and 19% for predicting no change", "least_change_taken_as_resolved": "7%"}, "dielectric constant κ": {"bar": "missed, with an error in a change of 37% (45% among films), against a bar of 15% and 90% for predicting no change", "least_change_taken_as_resolved": "57%"}, "Tauc gap": {"bar": "missed, with an error in a change of 23%, against a bar of 9% and 39% for predicting no change", "least_change_taken_as_resolved": "26%"}, "mean bond length": {"bar": "missed, with an error in a change of 2.7% among films, against a bar of 2% and 22% for predicting no change", "least_change_taken_as_resolved": "4%"}, "mean coordination number": {"bar": "missed, with an error in a change of 13% (15% among films), against a bar of 10% and 69% for predicting no change", "least_change_taken_as_resolved": "17%"}}}, "atoms_in_the_cell": {"Hf": 11, "O": 66, "Sr": 4, "Ti": 20}, "density_g_per_cm3": 5.686, "youngs_modulus_gpa": 78.915, "mean_coordination": 6.057, "mean_bond_length_angstrom": 2.096, "formation_energy_ev_per_atom": -3.447, "static_dielectric_constant": 21.763, "refractive_index": 2.175, "tauc_gap_ev": 4.263, "bulk_modulus_gpa": 67.479, "shear_modulus_gpa": 30.234, "electronic_dielectric_constant": 4.517, "hse06_gap_between_levels_at_gamma_ev": 4.09, "failures": [], "structure_from_the_learned_potential": {"cubic_cell_side_angstrom": 10.838, "positions_angstrom": {"Hf": [[8.985, 9.158, 2.437], [3.333, 1.485, 4.106], [8.226, 3.668, 4.953], [1.783, 2.054, 10.607], [4.738, 6.768, 6.044], [5.069, 10.749, 6.387], [5.228, 3.507, 6.343], [2.753, 5.185, 3.84], [4.614, 3.66, 1.211], [3.702, 10.274, 0.958], [7.672, 3.482, 0.811]], "O": [[7.875, 9.666, 9.012], [8.225, 5.513, 3.732], [2.618, 0.034, 2.79], [7.744, 0.08, 3.473], [1.93, 10.764, 0.183], [6.293, 3.1, 4.489], [1.134, 2.704, 1.451], [4.501, 7.95, 7.644], [3.399, 10.197, 5.091], [9.105, 7.335, 9.543], [3.48, 6.258, 9.732], [5.577, 8.962, 5.415], [2.21, 4.504, 7.946], [1.468, 8.563, 3.987], [1.232, 1.116, 7.57], [1.195, 9.136, 6.529], [9.329, 2.195, 0.727], [4.265, 4.894, 5.198], [3.101, 3.658, 10.537], [10.816, 0.849, 10.033], [10.38, 3.958, 3.903], [9.302, 1.622, 8.126], [5.776, 0.526, 8.25], [7.129, 3.456, 6.782], [8.205, 2.777, 2.951], [8.929, 5.18, 6.188], [7.192, 0.228, 6.261], [0.446, 3.3, 9.611], [4.538, 2.847, 8.276], [9.277, 1.912, 5.412], [10.793, 7.098, 7.431], [4.432, 2.328, 2.682], [8.622, 4.077, 9.872], [10.146, 7.01, 4.711], [3.888, 7.234, 4.17], [5.854, 3.637, 10.311], [1.424, 0.884, 4.996], [7.675, 8.329, 3.896], [4.377, 9.125, 10.398], [7.374, 1.617, 9.679], [9.887, 7.393, 2.184], [4.15, 1.777, 5.967], [9.474, 10.226, 6.994], [9.96, 9.889, 4.329], [7.373, 8.373, 1.323], [5.001, 9.37, 2.605], [9.549, 4.621, 1.536], [4.997, 5.272, 7.591], [8.213, 7.756, 6.895], [4.13, 1.276, 10.803], [3.826, 5.178, 2.185], [3.515, 10.455, 7.626], [1.895, 6.148, 5.542], [6.35, 4.624, 1.713], [5.445, 0.542, 4.226], [9.247, 9.669, 0.415], [6.406, 7.271, 9.793], [2.816, 8.466, 1.837], [1.14, 6.036, 2.714], [0.253, 9.62, 2.006], [10.544, 1.152, 2.97], [6.506, 6.332, 5.46], [0.853, 7.956, 0.197], [2.352, 3.286, 4.217], [0.034, 9.412, 8.997], [6.437, 1.905, 1.334]], "Sr": [[7.445, 5.442, 8.277], [6.036, 6.654, 2.7], [0.716, 5.893, 9.569], [0.805, 3.23, 6.136]], "Ti": [[0.697, 10.68, 3.602], [7.644, 0.456, 8.226], [4.633, 7.64, 9.398], [3.285, 8.883, 3.643], [1.042, 7.783, 2.025], [10.294, 2.819, 2.285], [7.819, 8.389, 10.39], [3.653, 4.55, 8.863], [0.756, 7.481, 5.702], [6.533, 1.788, 3.142], [5.465, 1.918, 9.594], [8.357, 6.721, 5.353], [9.547, 8.307, 7.98], [9.628, 2.57, 9.757], [10.652, 0.293, 8.23], [6.293, 9.647, 3.893], [0.234, 9.778, 0.01], [9.938, 5.631, 2.985], [8.819, 0.212, 5.322], [2.163, 10.594, 6.525]]}}, "structure_relaxed_by_dft": {"cubic_cell_side_angstrom": 10.811, "positions_angstrom": {"Hf": [[8.988, 9.16, 2.445], [3.33, 1.489, 4.121], [8.192, 3.663, 4.922], [1.787, 2.041, 10.545], [4.746, 6.759, 6.013], [5.049, 10.625, 6.386], [5.207, 3.487, 6.335], [2.753, 5.181, 3.844], [4.585, 3.624, 1.189], [3.706, 10.276, 0.975], [7.642, 3.441, 0.781]], "O": [[7.821, 9.621, 9.014], [8.212, 5.498, 3.718], [2.627, 0.038, 2.8], [7.756, 0.069, 3.453], [1.94, 10.73, 0.164], [6.264, 3.061, 4.481], [1.12, 2.652, 1.431], [4.657, 8.009, 7.601], [3.372, 10.17, 5.106], [9.067, 7.3, 9.54], [3.475, 6.313, 9.672], [5.504, 8.867, 5.298], [2.19, 4.54, 7.904], [1.488, 8.546, 3.978], [1.235, 1.171, 7.579], [1.104, 9.231, 6.505], [9.304, 2.174, 0.713], [4.275, 4.88, 5.175], [3.069, 3.692, 10.49], [10.805, 0.854, 9.991], [10.352, 3.936, 3.884], [9.28, 1.614, 8.098], [5.759, 0.522, 8.207], [7.106, 3.444, 6.765], [8.178, 2.76, 2.928], [8.934, 5.144, 6.173], [7.144, 0.168, 6.218], [0.45, 3.304, 9.554], [4.505, 2.854, 8.259], [9.214, 1.898, 5.404], [10.77, 7.12, 7.429], [4.426, 2.309, 2.684], [8.604, 4.067, 9.836], [10.151, 6.97, 4.714], [3.884, 7.184, 4.116], [5.843, 3.616, 10.275], [1.421, 0.917, 4.988], [7.695, 8.308, 3.921], [4.433, 9.16, 10.378], [7.347, 1.604, 9.636], [9.881, 7.387, 2.196], [4.186, 1.713, 5.971], [9.382, 10.204, 7.008], [9.957, 9.833, 4.349], [7.349, 8.38, 1.371], [4.986, 9.348, 2.56], [9.524, 4.603, 1.517], [4.98, 5.274, 7.564], [8.167, 7.723, 6.885], [4.08, 1.338, 10.794], [3.798, 5.138, 2.174], [3.489, 10.401, 7.649], [1.948, 6.221, 5.555], [6.321, 4.573, 1.709], [5.434, 0.498, 4.191], [9.229, 9.636, 0.421], [6.383, 7.228, 9.83], [2.81, 8.469, 1.832], [1.14, 6.014, 2.709], [0.275, 9.62, 2.004], [10.489, 1.13, 2.994], [6.507, 6.279, 5.436], [0.844, 7.944, 0.199], [2.351, 3.286, 4.26], [0.009, 9.393, 8.978], [6.408, 1.856, 1.311]], "Sr": [[7.425, 5.44, 8.258], [6.032, 6.598, 2.703], [0.673, 5.887, 9.565], [0.735, 3.251, 6.144]], "Ti": [[0.714, 10.646, 3.62], [7.628, 0.427, 8.191], [4.653, 7.675, 9.368], [3.319, 8.862, 3.65], [1.058, 7.77, 2.029], [10.255, 2.78, 2.282], [7.79, 8.364, 10.411], [3.625, 4.588, 8.832], [0.754, 7.511, 5.698], [6.506, 1.765, 3.128], [5.438, 1.906, 9.547], [8.357, 6.702, 5.343], [9.488, 8.29, 7.987], [9.616, 2.562, 9.717], [10.63, 0.284, 8.194], [6.297, 9.603, 3.836], [0.248, 9.758, 0.013], [9.933, 5.607, 2.953], [8.781, 0.189, 5.289], [2.152, 10.633, 6.54]]}}, "run_times": ["melt and quench on the learned potential PET-MAD-S 1.6 (with VASP's single points, to correct its pressure), 6 runs (98 to 101 atoms): 6,459 to 10,129 s each on 4 vCPUs (AMD EPYC).", "r²SCAN+rVV10 relaxation in VASP, 6 runs (98 to 101 atoms): 394 to 1,583 s each on 16 vCPUs (AMD EPYC, Intel Xeon).", "r²SCAN response to a field in VASP, 4 runs (98 to 101 atoms): 783 to 2,538 s each on 16 vCPUs (AMD EPYC).", "r²SCAN+rVV10 force constants in VASP, 4 runs (98 to 101 atoms): 408 to 2,420 s each on 16 vCPUs (AMD EPYC).", "r²SCAN+rVV10 elastic constants in VASP, 6 runs (98 to 101 atoms): 995 to 1,627 s each on 16 vCPUs (AMD EPYC).", "HSE06 levels in VASP, 4 runs (98 to 101 atoms): 134 to 337 s each on 16 vCPUs (AMD EPYC, Intel Xeon).", "r²SCAN optical spectrum in VASP, 4 runs (98 to 101 atoms): 531 to 1,030 s each on 16 vCPUs (AMD EPYC, Intel Xeon)."]}